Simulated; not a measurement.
{"step": "CHCHCCHCH* + O* → CHCHCCHC* + OH*", "face": "Ni(111)", "about": "Part of a network of reactions for the thermal atomic layer deposition of Ni on itself. The slab was cut from the crystal at rev-vdW-DF2's lattice (a = 3.497 Å), and is 6.1 Å thick, with its lowest 50% of atoms held. It's a magnet in rev-vdW-DF2, with up to 0.7 μB on an atom, and the learned potentials that proposed its structures take no spin. In rev-vdW-DF2's tests of this slab with Cl, CO and an adatom, a finer k-mesh than the energies' moved an energy of adsorption by up to 0.01 eV (0.8%), a wider cell (where the site was the same) by 0.007 eV (0.4%), and more held layers by 0.01 eV (0.6%), where the percentages are of those energies' mean size. r²SCAN+rVV10 makes the clean slab a stronger magnet than rev-vdW-DF2 does (0.81 μB an atom against 0.65), and can stand apart on it: counted from CH₄ and H₂, it puts a C atom 0.48 eV higher, against at most 0.13 on the pure metals without spin.", "method": "Plane-wave PAW DFT in our DFT code. rev-vdW-DF2 made the structures and vibrations, from starts that learned potentials proposed, and r²SCAN+rVV10, optB88-vdW and RPBE are single points on those structures. optB88-vdW is close kin to rev-vdW-DF2, so their agreement shows little, and RPBE has no dispersion, so it binds large fragments too weakly. A star marks what is adsorbed. Each fragment is alone in its cell on a clean face, where a film that grows is crowded and rough. Energies are electronic, with no zero-point energy unless they say so. The slab is Ni64, with its lowest 32 atoms held, in a cell of 0.85 nm² by 22.5 Å, with a dipole correction. Its k-mesh is 2×2 shifted for structures and 3×3 shifted for energies, which are extrapolated from a Gaussian smearing of 0.2 eV. Each energy had a search for lower electronic states. rev-vdW-DF2's also tested for a magnet, and the other methods have spin only where it found one. Wavenumbers are with the slab held still, so by the reduced mass the stretch of a bond to one of its atoms is too low, by up to about half where that atom is much the lighter. Reactants and products are each at their lowest found, and apart, from runs that aren't among those timed here. Atoms count as bonded within 1.22 times the sum of their covalent radii plus 0.1 Å, and hollows of different stacking aren't told apart.", "search": "The learned potential PET-MAD began 18 scans and 40 guesses with the bonds half made, and refined the lowest, which it also tried at 24 other places. Another learned potential climbed from 32 copies of the lowest tops. DFT tried 2 of the lowest paths, and a lower one may exist. Moves between sites and conformers are taken to be faster than the step. One calculator jumped between all these structures, which is the likely cause of any warning on its trajectory's energy.", "known_errors": ["Against 15 barriers of small molecules on Ru, Rh, Ir and NiAl, derived from measurements (three are those of functionals that match molecular beams, one of them RPBE), the mean absolute error was 0.41 eV (46% of the mean size) in rev-vdW-DF2, 0.50 (55%) in r²SCAN+rVV10, 0.35 (39%) in optB88-vdW and 0.16 (18%) in RPBE. On average rev-vdW-DF2 put the 7 from the gas 0.56 eV (77%) too low, the 5 splittings on the surface 0.29 eV (31%) too low and the 3 recombinations 0.28 eV (22%) too high. In rev-vdW-DF2, 29 differences between them of over 0.2 eV (0.87 on average) were 58% off, and 86% had the right sign. So rev-vdW-DF2 missed our pass mark (0.2 eV and 25%, with differences under 50% off and 85% right in sign). RPBE met it. Trends between faces are barely tested. No measured case had a halogen, a precursor or a large ligand, or was on Mo or a silicide.", "A random 162 steps were searched again on PET-MAD alone, about three times as hard and from another seed. In rev-vdW-DF2 its top was over 0.1 eV lower (about 14% of a typical barrier) in 24, and that much higher in 11. Only 10 of the lower ones were converged saddles that lead to the products, and those were at most 0.5 eV lower.", "As a test of the program alone, VASP made r²SCAN+rVV10 single points on the same structures for 1099 steps of smaller fragments without spin. Its barriers differed from our DFT code's by a mean 0.004 eV (0.6% of their mean size), and by at most 0.03."], "outcome": "The top is a saddle that was converged on DFT's forces, with a negative curvature along its mode. DFT relaxations from its two sides gave the structures before and after it. Those could stop at 0.05 eV/Å, so either may be a shelf and no true minimum.", "top_above_the_reactants_eV": {"rev-vdW-DF2": 1.51, "r²SCAN+rVV10": 1.47, "optB88-vdW": 1.57, "RPBE": 1.58, "range": "0.11 eV, 7% of their mean size (0.10 eV without RPBE)"}, "reaction_energy_eV": {"rev-vdW-DF2": 0.32, "r²SCAN+rVV10": 0.17, "optB88-vdW": 0.33, "RPBE": 0.35, "range": "0.18 eV, 62% of their mean size (0.16 eV without RPBE)", "signs": "agree"}, "rates": {"about": "By transition-state theory, at kT/h over the highest in free energy of the top and the two sides, with no tunnelling, diffusion or count of equivalent paths. Where two fragments meet, a constant is per site, and is to be multiplied by both coverages. The adsorbate's atoms vibrate harmonically on a rigid slab, with imaginary modes and those under 50 cm⁻¹ raised to that, which understates the entropy of what is loosely bound.", "°C": [200, 300, 400], "forward": {"rev-vdW-DF2_zero_point_change_to_the_top_eV": -0.16, "rev-vdW-DF2_prefactor_over_the_top_at_300_°C_per_s": "1.1e+13", "log10_rate_constant_per_s": {"rev-vdW-DF2": [-1.5, 1.1, 3.0], "r²SCAN+rVV10": [-1.0, 1.5, 3.3], "optB88-vdW": [-2.1, 0.6, 2.5], "RPBE": [-2.1, 0.6, 2.5], "range": [1.1, 0.9, 0.8], "range_without_RPBE": [1.1, 0.9, 0.8]}}, "backward": {"rev-vdW-DF2_zero_point_change_to_the_top_eV": -0.16, "rev-vdW-DF2_prefactor_over_the_top_at_300_°C_per_s": "7.6e+12", "log10_rate_constant_per_s": {"rev-vdW-DF2": [1.8, 3.8, 5.2], "r²SCAN+rVV10": [0.7, 2.8, 4.4], "optB88-vdW": [1.3, 3.4, 4.8], "RPBE": [1.5, 3.5, 4.9], "range": [1.1, 1.0, 0.8], "range_without_RPBE": [1.1, 1.0, 0.8]}}}, "in_rev-vdW-DF2": {"apart": {"CHCHCCHCH*": "C to 3 Ni (×3); C to 1 Ni (×2)", "O*": "O to 3 Ni", "CHCHCCHC*": "C to 3 Ni (×3); C to 1 Ni (×2)", "OH*": "O to 3 Ni"}, "along_the_path": {"before": {"eV_against_the_top_on_the_structures_mesh": -1.24, "parting_C1–H2_Å": 1.11, "forming_H2–O10_Å": 2.74, "bonded": "C to 3 Ni (×3); C to 1 Ni (×2); O to 3 Ni"}, "top": {"eV_against_the_top_on_the_structures_mesh": 0.0, "parting_C1–H2_Å": 1.37, "forming_H2–O10_Å": 1.27, "bonded": "C to 3 Ni (×3); C to 1 Ni (×2); O to 3 Ni"}, "after": {"eV_against_the_top_on_the_structures_mesh": -0.84, "parting_C1–H2_Å": 2.72, "forming_H2–O10_Å": 0.98, "bonded": "C to 3 Ni (×3); C to 1 Ni (×2); O to 2 Ni"}}, "at_the_top": {"bonds_to_the_slab_Å": {"C1–Ni(s)": [1.9, 1.96, 2.0], "C3–Ni(s)": [2.05], "C5–Ni(s)": [1.91, 2.17, 2.2], "C6–Ni(s)": [2.1], "C8–Ni(s)": [1.9, 2.08, 2.09], "O10–Ni(s)": [1.87, 1.91, 2.05]}, "own_bonds_Å": {"C1–H2": 1.37, "C1–C3": 1.42, "C3–C5": 1.44, "C5–C6": 1.44, "C6–C8": 1.42}, "bader_charge_e": -1.68, "bader_charges_e": {"C1": -0.54, "C3": -0.08, "C5": -0.25, "C6": -0.07, "C8": -0.36, "O10": -0.95}, "work_function_eV": {"clean": 5.33, "with_it": 4.75}, "d_band_centre_of_the_bonded_atoms_when_clean_eV": -1.46, "moment_of_the_cell_μB": {"clean": 41.45, "with_it": 39.0}, "largest_move_of_a_slab_atom_Å": 0.14, "wavenumbers_cm-1": "1561i 191 220 230 251 300 329 372 396 423 456 460 476 539 582 675 817 869 886 991 1114 1128 1165 1187 1251 1326 1348 2831 2966 2973", "structure_Å": "C1 0.00 0.00 1.36; H2 0.83 -1.03 1.71; C3 -1.21 0.33 2.03; H4 -1.22 1.04 2.87; C5 -2.45 -0.21 1.52; C6 -3.71 0.19 2.08; H7 -3.71 0.81 2.99; C8 -4.94 -0.14 1.46; H9 -5.85 0.12 2.06; O10 1.38 -2.10 1.32; Ni(s) -1.26 0.82 0.03; Ni(s) -0.05 -1.43 0.02; Ni(s) 1.23 0.77 0.13; Ni(s) -3.73 0.84 0.08; Ni(s) -2.48 -1.42 0.05; Ni(s) -6.19 0.75 0.05; Ni(s) -4.96 -1.42 0.06; Ni(s) 1.23 -3.57 0.10; Ni(s) 2.53 -1.44 0.00"}}, "run_times": ["a search for a fragment's poses with the learned potential PET-MAD (73 atoms): 448 s on 16 vCPUs (AMD EPYC).", "a search for a step's saddles with the learned potential PET-MAD (74 atoms): 1,360 s on 16 vCPUs (AMD EPYC).", "rev-vdW-DF2 search for a saddle and its ends in our DFT code, with the learned potential PET-MAD choosing the steps (74 atoms): 762 s on 16 vCPUs (AMD EPYC).", "rev-vdW-DF2 relaxation of a slab in our DFT code (64 atoms): 78 s on 16 vCPUs (AMD EPYC).", "rev-vdW-DF2 single point on a slab in our DFT code, with a search for lower electronic states, 3 runs (64 to 74 atoms): 145 to 168 s each on 16 vCPUs (AMD EPYC, Intel Xeon).", "r²SCAN+rVV10 single point on a slab in our DFT code, with a search for lower electronic states, 2 runs (64 to 74 atoms): 550 to 1,334 s each on 16 vCPUs (Intel Xeon).", "optB88-vdW single point on a slab in our DFT code, with a search for lower electronic states, 2 runs (64 to 74 atoms): 158 to 566 s each on 16 vCPUs (AMD EPYC, Intel Xeon).", "RPBE single point on a slab in our DFT code, with a search for lower electronic states, 2 runs (64 to 74 atoms): 236 to 316 s each on 16 vCPUs (Intel Xeon).", "searches for saddles and their ends with a learned potential, and not DFT (74 atoms): 16 s on one shared H100.", "rev-vdW-DF2 force constants of an adsorbate by finite differences in our DFT code, 2 runs (74 atoms): 547 to 815 s each on 16 vCPUs (AMD EPYC)."]}